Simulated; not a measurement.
{"formula": "YSc3S6", "space_group": "P2_1/m", "property": "band gap under pressure", "method": {"name": "r²SCAN, from cells of slightly less and more volume with the shape and atoms relaxed, at 0 K", "program": "dft", "known_error": "In our tests of r²SCAN on nine mostly stiff crystals without moments, the gap's dE/d ln V was on average 1.0 eV from the measured one and its dE/dP 7 meV per GPa, though a soft crystal's error per GPa can be many times that."}, "values": {"gap_slope_with_pressure_meV_per_GPa": -26.6, "gap_slope_with_log_volume_eV": 2.16, "least_direct_gap_slope_with_log_volume_eV": 2.16, "hydrostatic_bulk_modulus_GPa": 81.1}, "structure": {"cell": {"a": 10.63, "b": 3.762, "c": 10.804, "beta": 109.54}, "sites": [["Y", "2e", 0.0488, 0.25, 0.1974], ["Sc", "2e", 0.1612, 0.25, 0.5878], ["Sc", "2e", 0.441, 0.25, 0.3348], ["Sc", "2e", 0.682, 0.25, 0.9992], ["S", "2e", 0.1177, 0.25, 0.965], ["S", "2e", 0.3929, 0.25, 0.559], ["S", "2e", 0.4744, 0.25, 0.1129], ["S", "2e", 0.7335, 0.25, 0.7697], ["S", "2e", 0.7995, 0.25, 0.2504], ["S", "2e", 0.92, 0.25, 0.5913]], "relaxed_in": "r²SCAN", "starting_structure": "a calculated one from the Alexandria database"}, "ground_state": {"method": "r²SCAN", "program": "dft", "energy_above_hull_meV_per_atom": 30, "band_gap_eV": 1.03, "magnetic_order": "none"}, "notes_on_the_results": {"notes": ["With 2% less and more volume (steps of 0.02 in ln V), and the shape and atoms relaxed, the pressure changes by +1.74 and −1.50 GPa, which is a bulk modulus of 81.1 GPa. Each 1% of volume changes a by 0.46%, b by 0.33% and c by 0.26%, and the angles too.", "The r²SCAN gap changes by −48 meV when squeezed and by +38 meV when stretched, so dE/d ln V is 2.16 eV and dE/dP is −26.6 meV per GPa.", "The gap stays direct, so the least direct gap has nearly the same slope.", "The remaining notes are on the crystal's structure and ground state.", "The crystal lies 30 meV per atom above another structure of this formula, one from our own calculations in space group C2/m.", "At its size, the gap in r²SCAN is typically 20 to 40% too narrow, by our tests, and can be under half the real one."]}, "run_times": {"this_property": ["r²SCAN relaxation in a fixed cell, 9 runs (20 atoms, 90 k-points): from 19 s (3 steps) to 44 s (6 steps) on 16 vCPUs (AMD EPYC), summing to 4.2 min.", "r²SCAN single point with band energies, 3 runs (20 atoms, bands at 32 k-points): from 9 s (24 k-points) to 65 s (60 k-points) on 16 vCPUs (AMD EPYC), summing to 87 s.", "Together these used 90 vCPU-minutes."]}}